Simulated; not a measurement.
{"formula": "Ba4B2ON4", "space_group": "Cmce", "property": "Raman spectrum", "method": {"name": "harmonic modes at Γ, from force constants, Born charges and Raman tensors by perturbation theory in r²SCAN, with Placzek's formula for a powder's areas at 532 nm and 300 K, off resonance", "program": "The DFT code, with our own scripts for the modes, their symmetries and their areas", "known_error": "In our tests on 40 insulators, half of 110 measured Raman lines were met within 1.4%, and nine in ten within 7%; the line of largest area was the one that is measured strongest in 8 of 10 crystals (whose spectra we took from memory), and no efficiency was set against a measured one."}, "notes": ["Strongest means of largest area. Widths aren't calculated, and a narrow line may stand taller.", "Only a few kinds of bond are examined in naming a mode's motion, so it may also stretch others.", "The remaining notes are on the crystal's structure and ground state.", "The gap in r²SCAN is typically 20 to 30% too narrow, by our tests."], "caution": "Some of these results are doubtful; see the notes after them.", "values": {"lines_allowed_by_symmetry": 30, "strongest_line_cm-1": 194, "strongest_line_percent_of_area": 29, "strongest_line_efficiency_1e-9_per_cm_per_sr": 190, "total_efficiency_1e-9_per_cm_per_sr": 660, "lines": [{"frequency_cm-1": 35, "symmetry": "B1g", "area_percent_of_strongest": null, "kinetic_energy_and_motion": "Ba 94%"}, {"frequency_cm-1": 61, "symmetry": "B2g", "area_percent_of_strongest": 1, "kinetic_energy_and_motion": "Ba 97%"}, {"frequency_cm-1": 69, "symmetry": "B1g", "area_percent_of_strongest": "<1", "kinetic_energy_and_motion": "Ba 77%, N 18%"}, {"frequency_cm-1": 76, "symmetry": "Ag", "area_percent_of_strongest": 2, "kinetic_energy_and_motion": "Ba 99%"}, {"frequency_cm-1": 76, "symmetry": "B2g", "area_percent_of_strongest": 18, "kinetic_energy_and_motion": "Ba 96%"}, {"frequency_cm-1": 77, "symmetry": "B3g", "area_percent_of_strongest": "<1", "kinetic_energy_and_motion": "Ba 98%"}, {"frequency_cm-1": 84, "symmetry": "Ag", "area_percent_of_strongest": 10, "kinetic_energy_and_motion": "Ba 100%"}, {"frequency_cm-1": 101, "symmetry": "B1g", "area_percent_of_strongest": 9, "kinetic_energy_and_motion": "Ba 81%, N 18%"}, {"frequency_cm-1": 104, "symmetry": "B2g", "area_percent_of_strongest": 6, "kinetic_energy_and_motion": "Ba 87%"}, {"frequency_cm-1": 105, "symmetry": "B1g", "area_percent_of_strongest": 46, "kinetic_energy_and_motion": "N 51%, Ba 41%"}, {"frequency_cm-1": 111, "symmetry": "Ag", "area_percent_of_strongest": 9, "kinetic_energy_and_motion": "Ba 98%"}, {"frequency_cm-1": 132, "symmetry": "B3g", "area_percent_of_strongest": "<1", "kinetic_energy_and_motion": "Ba 90%"}, {"frequency_cm-1": 135, "symmetry": "B2g", "area_percent_of_strongest": 6, "kinetic_energy_and_motion": "N 71%, B 17%; shifts BN₂ groups"}, {"frequency_cm-1": 162, "symmetry": "B3g", "area_percent_of_strongest": "<1", "kinetic_energy_and_motion": "Ba 89%"}, {"frequency_cm-1": 179, "symmetry": "B1g", "area_percent_of_strongest": 4, "kinetic_energy_and_motion": "N 81%, B 17%; shifts BN₂ groups"}, {"frequency_cm-1": 185, "symmetry": "B2g", "area_percent_of_strongest": "<1", "kinetic_energy_and_motion": "N 77%, B 22%; shifts BN₂ groups"}, {"frequency_cm-1": 189, "symmetry": "B1g", "area_percent_of_strongest": 11, "kinetic_energy_and_motion": "N 75%, B 19%; shifts BN₂ groups"}, {"frequency_cm-1": 193, "symmetry": "B3g", "area_percent_of_strongest": 6, "kinetic_energy_and_motion": "N 75%; shifts BN₂ groups"}, {"frequency_cm-1": 194, "symmetry": "Ag", "area_percent_of_strongest": 100, "kinetic_energy_and_motion": "N 100%; turns BN₂ groups"}, {"frequency_cm-1": 197, "symmetry": "B2g", "area_percent_of_strongest": 15, "kinetic_energy_and_motion": "N 85%; turns BN₂ groups"}, {"frequency_cm-1": 273, "symmetry": "B3g", "area_percent_of_strongest": "<1", "kinetic_energy_and_motion": "N 91%; turns BN₂ groups"}, {"frequency_cm-1": 293, "symmetry": "Ag", "area_percent_of_strongest": 2, "kinetic_energy_and_motion": "N 81%, B 17%; shifts BN₂ groups"}, {"frequency_cm-1": 593, "symmetry": "B1g", "area_percent_of_strongest": "<1", "kinetic_energy_and_motion": "B 77%, N 23%; turns BN₂ groups"}, {"frequency_cm-1": 593, "symmetry": "B2g", "area_percent_of_strongest": 2, "kinetic_energy_and_motion": "B 77%, N 23%; turns BN₂ groups"}, {"frequency_cm-1": 635, "symmetry": "Ag", "area_percent_of_strongest": 19, "kinetic_energy_and_motion": "B 82%, N 17%; bends BN₂ groups"}, {"frequency_cm-1": 636, "symmetry": "B3g", "area_percent_of_strongest": 8, "kinetic_energy_and_motion": "B 84%, N 15%; bends BN₂ groups"}, {"frequency_cm-1": 1051, "symmetry": "Ag", "area_percent_of_strongest": 67, "kinetic_energy_and_motion": "N 100%; stretches B–N symmetrically"}, {"frequency_cm-1": 1058, "symmetry": "B3g", "area_percent_of_strongest": 3, "kinetic_energy_and_motion": "N 100%; stretches B–N symmetrically"}, {"frequency_cm-1": 1701, "symmetry": "B1g", "area_percent_of_strongest": "<1", "kinetic_energy_and_motion": "B 72%, N 28%; stretches B–N antisymmetrically"}, {"frequency_cm-1": 1708, "symmetry": "B2g", "area_percent_of_strongest": "<1", "kinetic_energy_and_motion": "B 72%, N 28%; stretches B–N antisymmetrically"}], "optical_modes_by_where_symmetry_allows_them": {"Raman": "7Ag + 8B1g + 8B2g + 7B3g", "infrared": "10B1u + 10B2u + 6B3u", "neither Raman nor infrared": "7Au"}, "mean_electronic_permittivity": 4.24}, "structure": {"cell": {"a": 15.813, "b": 7.295, "c": 7.323}, "sites": [["Ba", "8d", 0.1741, 0, 0], ["Ba", "8f", 0, 0.1936, 0.3065], ["B", "8d", 0.3623, 0, 0], ["O", "4a", 0, 0, 0], ["N", "16g", 0.1342, 0.13, 0.6289]], "relaxed_in": "r²SCAN", "starting_structure": "a measured one from the Crystallography Open Database"}, "ground_state": {"method": "r²SCAN", "program": "dft", "energy_above_hull_meV_per_atom": 0, "magnetic_order": "none"}, "notes_on_the_results": {"notes": ["Its lines under 50 cm⁻¹ aren't counted among the strongest, in the shares or in the efficiencies. They lie close to the laser's own line, and their areas go nearly as the inverse square of an unsure frequency. As calculated, and in percent of the strongest line above 50 cm⁻¹, the area is 9 at 35 cm⁻¹.", "The line at 1051 cm⁻¹ is 67% as strong as the strongest, so the calculation's error could make them change places.", "In the vibration at 194 cm⁻¹, with the largest move of an atom taken as 0.1 Å, the first-order changes of length include −0.09 to +0.09 Å for Ba–N (2.80 to 3.31 Å long, and changing most at 2.93).", "For the three strongest lines above 50 cm⁻¹, the sites with at least 15% of the kinetic energy are: N (100%) in the Ag line at 194 cm⁻¹; N (100%) in the Ag line at 1051 cm⁻¹; N (51%), Ba1 (22%) and Ba2 (19%) in the B1g line at 105 cm⁻¹. An element's sites are numbered in the structure's order.", "A separate calculation of its harmonic spectrum, by frozen waves, found no imaginary mode at its own wavevectors."]}, "run_times": {"this_property": ["r²SCAN DFPT Γ-point phonons, permittivity and Born charges with their ground state (22 atoms, 36 k-points, further k-points of its own for the field's response): 55 s on 16 vCPUs (AMD EPYC).", "r²SCAN DFPT Raman tensors and χ⁽²⁾ with their ground state (22 atoms, 3×3×3 k-mesh, 4×4×4 k-mesh for the density and further k-points of its own for the field's response): 89 s on 16 vCPUs (AMD EPYC).", "Together these used 38 vCPU-minutes."]}}